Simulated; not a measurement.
{"formula": "Ba2SrAl2P4", "space_group": "C2/m", "property": "refractive index and optical absorption", "method": {"name": "r²SCAN+rVV10 by independent particles, moved to HSE06's gap, without excitons, local fields, phonons or spin–orbit coupling", "program": "dft", "known_error": "In our tests on 54 crystals with direct gaps over 1.2 eV, it missed the refractive index measured below the gap by 3% on average, while Abbe numbers were about a quarter too high, and absorption near the edge was often only half the measured."}, "notes": ["Coordinates of k are in the reciprocal axes of the conventional cell."], "caution": "Some of these results are doubtful; see the notes after them.", "structure": {"cell": {"a": 15.961, "b": 4.06, "c": 7.732, "beta": 111.05}, "sites": [["Ba", "4i", 0.1235, 0, 0.5438], ["Sr", "2a", 0, 0, 0], ["Al", "4i", 0.3275, 0, 0.0269], ["P", "4i", 0.2125, 0, 0.1707], ["P", "4i", 0.4684, 0, 0.2558]], "relaxed_in": "r²SCAN+rVV10", "starting_structure": "a calculated one from the Alexandria database"}, "values": {"refractive_index_at_long_wavelengths": 2.86, "electronic_permittivity": 8.18, "refractive_index_at_589_nm": 3.24, "refractive_index_at_589_nm_by_polarisation": {"along b": 3.11, "at 30° from a": 3.18, "at 51° from c": 3.41}, "birefringence_at_long_wavelengths": 0.1, "birefringence_at_589_nm": 0.302, "abbe_number": null, "onset_of_direct_absorption_at_1_per_μm_eV": 1.29, "onset_above_band_gap_eV": 0.35, "onset_of_direct_absorption_at_10_per_μm_eV": 2.41, "direct_absorption_at_589_nm_per_μm": 2.4, "efficiency_of_an_ideal_solar_cell_0.5_μm_thick_by_direct_absorption_percent": 19.9}, "ground_state": {"method": "r²SCAN+rVV10", "program": "dft", "energy_above_hull_meV_per_atom": 30, "magnetic_order": "none"}, "notes_on_the_results": {"notes": ["Every transition is moved up by 0.33 eV, which makes the least direct gap 1.06 eV, as in HSE06. The band gap in HSE06 is 0.95 eV, and without phonons nothing is absorbed between the two.", "The transition across r²SCAN+rVV10's least direct gap, at the zone-boundary point k = (1, 0, 0), is weak: its Kane energy 2|p|²/m is 0.20 eV, as a mean over polarisations. The first transition at that point whose mean Kane energy is 1 eV or more lies 2.78 eV higher.", "Some polarisation reaches 1 per μm at 1.10 eV, and at 2.15 eV all of them do, a spread of 1.05 eV. The first polarisation lies at 5° from c and the last at 50° from c, 55° apart. In between, the strongest absorption falls back to 1.5 per μm, at 1.76 eV.", "Up to 8 eV, the mean ε₂, smoothed, has a peak of 13 at 4.7 eV.", "Light of 589 nm lies above the direct gap, so the index there is the real part of a complex one, which we haven't tested and which can change fast with the wavelength. The mean index rises by 0.2730 from 656 to 486 nm, for an Abbe number of 8.2, which doesn't count, since the crystal absorbs at or near those wavelengths.", "Sunlight (AM1.5G) offers 51.1 mA/cm² above the band gap of 0.95 eV, of which a film 500 nm thick on a mirror, with no reflection at its front, absorbs 33.4 by direct transitions. With only the radiative loss of a perfect absorber with that gap, a film's efficiency would be 19.9%.", "The onsets share the error of HSE06's gap. In our tests on 27 semiconductors to which it gave under 1 eV, HSE06 missed the measured gap by 0.2 eV on average.", "The remaining notes are on the crystal's structure and ground state.", "At its size, the gap in r²SCAN+rVV10 is typically 20 to 40% too narrow, by our tests, and can be under half the real one."]}, "run_times": {"this_property": ["HSE06 single point with band energies (9 atoms, 80 k-points, bands at 3 k-points): 24 s on 16 vCPUs (AMD EPYC).", "r²SCAN+rVV10 single point with independent-particle optics, 2 runs (9 atoms, 160 k-points): 31 s (1 k-point for the optics, 30 empty bands) and 11 min (58 empty bands) on 4 vCPUs (AMD EPYC).", "Together these used 52 vCPU-minutes."]}}